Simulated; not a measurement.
{"formula": "Ag3ZrBr7", "space_group": "Cm", "property": "refractive index and optical absorption", "method": {"name": "r²SCAN+rVV10 by independent particles, moved to HSE06's gap, without excitons, local fields, phonons or spin–orbit coupling", "program": "dft", "known_error": "In our tests on 54 crystals with direct gaps over 1.2 eV, it missed the refractive index measured below the gap by 3% on average, while Abbe numbers were about a quarter too high, and absorption near the edge was often only half the measured."}, "notes": ["The onsets share the error of HSE06's gap. In our tests on nine compounds of Cu with an early transition metal, HSE06 was usually too wide, by 0.3 eV on average, and in two such oxides of Ag it was within 0.25.", "Coordinates of k are in the reciprocal axes of the conventional cell.", "The remaining notes are on the crystal's structure and ground state.", "r²SCAN+rVV10 puts Cu's and Ag's filled d levels too high, so such a compound's gap is typically 1 to 2 eV too narrow, and can close."], "caution": "The crystal's structure or ground state is in some doubt; see the notes after the results.", "structure": {"cell": {"a": 14.615, "b": 7.615, "c": 7.422, "beta": 128.4}, "sites": [["Ag", "2a", 0, 0, 0], ["Ag", "4b", 0.2579, 0.1964, 0.9727], ["Zr", "2a", 0.6359, 0, 0.2765], ["Br", "2a", 0.0717, 0, 0.7545], ["Br", "2a", 0.749, 0, 0.7507], ["Br", "2a", 0.5304, 0, 0.8517], ["Br", "4b", 0.2771, 0.2479, 0.3745], ["Br", "4b", 0.4923, 0.239, 1.2508]], "relaxed_in": "r²SCAN+rVV10", "starting_structure": "a calculated one from the Alexandria database"}, "values": {"refractive_index_at_long_wavelengths": 2.09, "electronic_permittivity": 4.36, "refractive_index_at_589_nm": 2.19, "refractive_index_at_589_nm_by_polarisation": {"at 13° from c": 2.16, "along b": 2.19, "at 25° from a": 2.23}, "birefringence_at_long_wavelengths": 0.052, "birefringence_at_589_nm": 0.066, "abbe_number": 13, "onset_of_direct_absorption_at_1_per_μm_eV": 3.19, "onset_above_band_gap_eV": 0.23, "onset_of_direct_absorption_at_10_per_μm_eV": 3.61, "direct_absorption_at_589_nm_per_μm": 0, "efficiency_of_an_ideal_solar_cell_0.5_μm_thick_by_direct_absorption_percent": 3.0}, "ground_state": {"method": "r²SCAN+rVV10", "program": "dft", "energy_above_hull_meV_per_atom": 49, "magnetic_order": "none"}, "notes_on_the_results": {"notes": ["Every transition is moved up by 0.84 eV, which makes the least direct gap 3.05 eV, as in HSE06. The band gap in HSE06 is 2.96 eV, and without phonons nothing is absorbed between the two.", "The transition across r²SCAN+rVV10's least direct gap, at the zone-boundary point k = (1, 0, 0), is weak: its Kane energy 2|p|²/m is 0.16 eV, as a mean over polarisations. The first transition at that point whose mean Kane energy is 1 eV or more lies 1.06 eV higher.", "Some polarisation reaches 1 per μm at 3.10 eV, and at 3.26 eV all of them do, a spread of 0.17 eV. The first polarisation lies along b and the last at 15° from c, 90° apart.", "Up to 10 eV, the mean ε₂, smoothed by 0.1 eV, has peaks of 4.0 at 4.3 eV and 4.6 at 8.8 eV.", "Sunlight (AM1.5G) offers 2.1 mA/cm² above the band gap of 2.96 eV, of which a film 500 nm thick on a mirror, with no reflection at its front, absorbs 1.2 by direct transitions. With only the radiative loss of a perfect absorber with that gap, a film's efficiency would be 3.0%.", "The remaining notes are on the crystal's structure and ground state.", "The crystal's relaxation moved far from the starting structure."]}, "run_times": {"this_property": ["HSE06 single point with band energies (11 atoms, 3×3×3 k-mesh, bands at 5 k-points): 34 s on 16 vCPUs (Intel Xeon).", "r²SCAN+rVV10 single point with independent-particle optics (11 atoms, 60 k-points, 122 bands, k·p interpolation between the k-points): 2.3 min on 4 vCPUs (Intel Xeon).", "r²SCAN+rVV10 single point with independent-particle optics (11 atoms, 60 k-points, 1 k-point for the optics, 26 empty bands): 85 s on 4 vCPUs (Intel Xeon).", "Together these used 24 vCPU-minutes."]}}